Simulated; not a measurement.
{"formula": "RbLaSeS", "space_group": "R3m", "property": "refractive index and optical absorption", "method": {"name": "r²SCAN+rVV10 by independent particles, moved to HSE06's gap, without excitons, local fields, phonons or spin–orbit coupling", "program": "dft", "known_error": "In our tests on 54 crystals with direct gaps over 1.2 eV, it missed the refractive index measured below the gap by 3% on average, while Abbe numbers were about a quarter too high, and absorption near the edge was often only half the measured."}, "notes": ["r²SCAN+rVV10 misplaces the f levels of La, so the transitions from or to them are unreliable.", "The onsets share the error of HSE06's gap. In our tests on 150 semiconductors to which it gave 1 to 4 eV, HSE06 missed the measured gap by 0.3 eV on average, and was up to about 1 eV too narrow in ionic ones.", "Coordinates of k are in the reciprocal axes of the conventional cell.", "The remaining notes are on the crystal's structure and ground state.", "The gap in r²SCAN+rVV10 is typically 20 to 30% too narrow, by our tests."], "caution": "Some of these results are doubtful; see the notes after them.", "values": {"refractive_index_at_long_wavelengths": 2.17, "electronic_permittivity": 4.73, "refractive_index_at_589_nm": 2.29, "refractive_index_at_589_nm_by_polarisation": {"across c": 2.34, "along c": 2.2}, "birefringence_at_long_wavelengths": 0.109, "birefringence_at_589_nm": 0.14, "abbe_number": 13, "onset_of_direct_absorption_at_1_per_μm_eV": 3.5, "onset_above_band_gap_eV": 0.34, "onset_of_direct_absorption_at_10_per_μm_eV": 3.63, "direct_absorption_at_589_nm_per_μm": 0, "efficiency_of_an_ideal_solar_cell_0.5_μm_thick_by_direct_absorption_percent": 1.1}, "structure": {"cell": {"a": 4.366, "c": 23.225}, "sites": [["Rb", "3a", 0, 0, 0], ["La", "3a", 0, 0, 0.495], ["Se", "3a", 0, 0, 0.2333], ["S", "3a", 0, 0, 0.7647]], "relaxed_in": "r²SCAN+rVV10", "starting_structure": "a calculated one from the Open Quantum Materials Database"}, "ground_state": {"method": "r²SCAN+rVV10", "program": "dft", "energy_above_hull_meV_per_atom": 4, "magnetic_order": "none"}, "notes_on_the_results": {"notes": ["Every transition is moved up by 0.54 eV, which makes the least direct gap 3.50 eV, as in HSE06. The band gap in HSE06 is 3.15 eV, and without phonons nothing is absorbed between the two.", "The transition across r²SCAN+rVV10's least direct gap, at the zone-boundary point k = (0, 0.5, 1), is allowed: its Kane energy 2|p|²/m is 1.39 eV, as a mean over polarisations (2.1 across c and 0.00 along c). Another strong transition lies only 0.09 eV higher, and isn't counted.", "The polarisations' onsets lie close together: their spread, from where one reaches 1 per μm to where all do, is 0.07 eV.", "Up to 10 eV, the mean ε₂, smoothed by 0.1 eV, has peaks of 5.0 at 4.2 eV, 6.6 at 4.9 eV, 4.7 at 5.6 eV and 7.1 at 7.5 eV.", "Sunlight (AM1.5G) offers 1.2 mA/cm² above the band gap of 3.15 eV, of which a film 500 nm thick on a mirror, with no reflection at its front, absorbs 0.4 by direct transitions. With only the radiative loss of a perfect absorber with that gap, a film's efficiency would be 1.1%. With so indirect a gap a real film also absorbs with a phonon's help, as silicon does, and could be far more efficient.", "Spin–orbit coupling, which is left out, narrows the least direct gap by 0.10 eV, and may move the onsets by as much."]}, "run_times": {"this_property": ["HSE06 single point with band energies (4 atoms, 81 k-points, bands at 4 k-points): 14 s on 16 vCPUs (AMD EPYC).", "r²SCAN+rVV10 single point with independent-particle optics (4 atoms, 196 k-points, 56 bands, k·p interpolation between the k-points): 30 s on 4 vCPUs (Intel Xeon).", "r²SCAN+rVV10 single point with independent-particle optics (4 atoms, 196 k-points, 1 k-point for the optics, 22 empty bands): 21 s on 4 vCPUs (Intel Xeon).", "Together these used 7.1 vCPU-minutes."]}}